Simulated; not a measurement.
{"formula": "Pd3Sn", "space_group": "Pm-3m", "property": "relaxed structure and ground state", "method": {"name": "HSEsol", "program": "dft", "in_general": "The crystal is relaxed with density functional theory in a plane-wave PAW code, using HSEsol, a hybrid of PBEsol with a quarter of exact exchange at short range, with spin. DFT starts from a learned potential's guess (PET-MAD or PET-OMat) where that lies near the starting structure, and from the starting structure too where the guess goes far. A few collinear magnetic orders are tried wherever a moment survives, and the relaxation keeps the starting symmetry unless such an order lowers it. All this is at 0 K, for perfectly ordered crystals, without zero-point energy, spin–orbit coupling, a Hubbard U or long-range dispersion forces. Here r²SCAN relaxes each crystal first and searches its magnetic orders. HSEsol then relaxes it again on a coarser k-mesh, and its energy is corrected to the usual mesh by the change that r²SCAN shows between the two. In HSE06, where we tested it, that leaves an error of about 2 meV per atom in an insulator, and up to 20 in a metal. Where both functionals give a crystal no moments and a gap of over 0.15 eV, and r²SCAN shows that the coarser mesh displaces its structure, that is corrected in the same way.", "caveats": ["HSEsol keeps HSE06's screening length, which HSE06's authors chose partly by its agreement with 13 solids' measured band gaps."]}, "notes": ["HSEsol began from r²SCAN's result, and ran on a coarser k-mesh. Its energy is corrected to the usual mesh by the change that r²SCAN shows between the two, which in a metal leaves it uncertain by 5 to 20 meV per atom."], "values": {"volume_Å3_per_atom": 15.47, "density_g_per_cm3": 11.75, "formation_energy_eV_per_atom": -0.675, "band_gap_eV": 0.0, "magnetic_order": "none"}, "structure": {"cell": {"a": 3.955}, "sites": [["Pd", "3c", 0, 0.5, 0.5], ["Sn", "1a", 0, 0, 0]], "relaxed_in": "HSEsol", "starting_structure": "a measured one from the Crystallography Open Database", "before_relaxation": {"space_group": "Pm-3m", "cell": {"a": 3.967}, "sites": [["Pd", "3c", 0, 0.5, 0.5], ["Sn", "1a", 0, 0, 0]]}}, "measured": ["Measured at an unlisted temperature: a = 3.967 Å (Shelton et al., The Canadian Mineralogist 19, 599, 1981; COD 9004160). The relaxed volume is 0.9% smaller."], "notes_on_the_results": {"notes": ["Relaxed Pd₃Sn: space group Pm-3m, 4 atoms in the primitive cell, 15.47 Å³ per atom, 11.75 g/cm³", "Neighbours: Pd has 8 Pd at 2.80 Å and 4 Sn at 2.80 Å [cuboctahedron]. Sn has 12 Pd at 2.80 Å [cuboctahedron]. The shortest Sn–Sn distance is 3.96 Å.", "Formation energy: −0.675 eV per atom, from fcc Pd (space group Fm-3m, ferromagnetic in the lowest state that our search found in HSEsol, unlike the real metal) and grey Sn (space group Fd-3m).", "Magnetism: no moments. No lower state with moments came from a search in r²SCAN, or from a start with high spins in HSEsol.", "r²SCAN had relaxed the crystal to 16.02 Å³ per atom.", "Band gap (HSEsol): none, so it is a metal."]}, "run_times": {"this_calculation": ["r²SCAN single point, 6 runs (4 atoms): from 3 s (500 k-points, spin-polarised, light settings) to 6 s (3,456 k-points) on 4 vCPUs, summing to 24 s.", "r²SCAN relaxation (4 atoms, 9×9×9 k-mesh, 4 steps): 4 s on 4 vCPUs (AMD EPYC 9R45).", "r²SCAN relaxation (4 atoms, 3,456 k-points, 4 steps): 7 s on 16 vCPUs (Intel Xeon).", "HSEsol single point, 3 runs (4 atoms, 500 k-points): from 23 s to 49 s (spin-polarised) on 16 vCPUs (Intel Xeon), summing to 1.8 min.", "HSEsol relaxation (4 atoms, 500 k-points, 5 steps): 3.6 min on 16 vCPUs (AMD EPYC).", "Together these used 90 vCPU-minutes."]}}